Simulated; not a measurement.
{"series": "Cl on O in Zn₂SnO₄", "what_changes": "the dopant's concentration, and with it the shape of its ordered array", "about": "These values are gathered from the members' own records, and the series may have further members that aren't given here. A pair of members is compared in the methods that have both. The methods disagree on it if two put it in opposite orders, each by more than any stated margin, and it's otherwise too close to tell if one is within that margin. Signs are counted likewise. A percentage is null where the mean size is within the margin. Agreement between methods doesn't show that they're right.", "quantities": [{"quantity": "free electrons for each dopant, with holes negative", "methods_and_checks": ["Plane-wave PAW calculations in VASP 6.6.1 (our patched build) of ordered supercells with the undoped lattice, on r²SCAN's structures (with rVV10 in a layered host), with no spin–orbit coupling. Our own script unfolds their bands onto the host's."], "members": [{"member": "1.56% of the O sites (7.7×10²⁰ cm⁻³)", "note": "It takes the site O 8d, beside 3 Zn and 1 Sn.", "r²SCAN": 1.0, "TASK": 1.0, "LAK": 1.0}, {"member": "3.12% of the O sites (1.5×10²¹ cm⁻³)", "note": "It takes the site O 8d, beside 3 Zn and 1 Sn.", "HSE06": 1.0, "r²SCAN": 1.0, "TASK": 1.0, "LAK": 1.0}, {"member": "6.25% of the O sites (3.1×10²¹ cm⁻³)", "note": "It takes the site O 8d, beside 3 Zn and 1 Sn.", "HSE06": 1.0, "r²SCAN": 1.0, "TASK": 1.0, "LAK": 1.0}], "agreement": {"margin": 0.15, "all methods": {"on_each_member's_sign": {"agree": 3, "disagree": 0}, "on_each_pair's_order": {"agree": 0, "disagree": 0, "too_close_to_tell": 3}}, "TASK against r²SCAN": {"on_each_member's_sign": {"agree": 3, "disagree": 0}, "on_each_pair's_order": {"agree": 0, "disagree": 0, "too_close_to_tell": 3}, "mean_difference": 0.0, "mean_absolute_difference_as_percent_of_the_mean_size": 0.0, "mean_absolute_difference_in_changes_between_members_as_percent_of_their_mean_size": null}, "LAK against r²SCAN": {"on_each_member's_sign": {"agree": 3, "disagree": 0}, "on_each_pair's_order": {"agree": 0, "disagree": 0, "too_close_to_tell": 3}, "mean_difference": 0.0, "mean_absolute_difference_as_percent_of_the_mean_size": 0.0, "mean_absolute_difference_in_changes_between_members_as_percent_of_their_mean_size": null}, "HSE06 against r²SCAN": {"on_each_member's_sign": {"agree": 2, "disagree": 0}, "on_each_pair's_order": {"agree": 0, "disagree": 0, "too_close_to_tell": 1}, "mean_difference": 0.0, "mean_absolute_difference_as_percent_of_the_mean_size": 0.0, "mean_absolute_difference_in_changes_between_members_as_percent_of_their_mean_size": null}}}, {"quantity": "the change in the gap between the host's band edges, at the undoped lattice, in eV", "methods_and_checks": ["Plane-wave PAW calculations in VASP 6.6.1 (our patched build) of ordered supercells with the undoped lattice, on r²SCAN's structures (with rVV10 in a layered host), with no spin–orbit coupling. Our own script unfolds their bands onto the host's. None of these functionals has the carriers' dynamical screening, which narrows a real doped crystal's gap, and only the hybrid has part of their exchange. The gap's narrowing by carriers missed our check: for Si in β-Ga₂O₃ and Zn in GaAs, HSE06 gave only about 12% of that inferred from measurements, and the meta-GGAs about 5%. It missed our check on the differences between one host's dopants. The array's shape matters. For 147 dopants in two shapes of cell, scaled to one concentration, r²SCAN's change of gap differed by a median of 0.012 eV (28% of it), and for one in ten by over 0.04 eV, or more than its own size. The edges are the host's own, at 0.56 of the way from Γ to Z and at Γ, and each is the mean of any states that the dopant splits, at one k-point of the cell. Its own states, a split-off one or another valley may lie further into the gap."], "members": [{"member": "1.56% of the O sites (7.7×10²⁰ cm⁻³)", "note": "It takes the site O 8d, beside 3 Zn and 1 Sn.", "r²SCAN": 0.017, "TASK": -0.01, "LAK": 0.025}, {"member": "3.12% of the O sites (1.5×10²¹ cm⁻³)", "note": "It takes the site O 8d, beside 3 Zn and 1 Sn.", "HSE06": -0.108, "r²SCAN": 0.043, "TASK": -0.007, "LAK": 0.06}, {"member": "6.25% of the O sites (3.1×10²¹ cm⁻³)", "note": "It takes the site O 8d, beside 3 Zn and 1 Sn.", "HSE06": -0.215, "r²SCAN": 0.047, "TASK": -0.043, "LAK": 0.073}], "agreement": {"margin": 0.01, "all methods": {"on_each_member's_sign": {"agree": 0, "disagree": 2, "too_close_to_tell": 1}, "on_each_pair's_order": {"agree": 0, "disagree": 2, "too_close_to_tell": 1}}, "TASK against r²SCAN": {"on_each_member's_sign": {"agree": 0, "disagree": 1, "too_close_to_tell": 2}, "on_each_pair's_order": {"agree": 0, "disagree": 1, "too_close_to_tell": 2}, "mean_difference": -0.0557, "mean_absolute_difference_as_percent_of_the_mean_size": 156.1, "mean_absolute_difference_in_changes_between_members_as_percent_of_their_mean_size": 210.0}, "LAK against r²SCAN": {"on_each_member's_sign": {"agree": 3, "disagree": 0}, "on_each_pair's_order": {"agree": 2, "disagree": 0, "too_close_to_tell": 1}, "mean_difference": 0.017, "mean_absolute_difference_as_percent_of_the_mean_size": 47.7, "mean_absolute_difference_in_changes_between_members_as_percent_of_their_mean_size": 60.0}, "HSE06 against r²SCAN": {"on_each_member's_sign": {"agree": 0, "disagree": 2}, "on_each_pair's_order": {"agree": 0, "disagree": 0, "too_close_to_tell": 1}, "mean_difference": -0.207, "mean_absolute_difference_as_percent_of_the_mean_size": 458.9, "mean_absolute_difference_in_changes_between_members_as_percent_of_their_mean_size": null}}}, {"quantity": "the change in the gap once the lattice is free, in eV", "methods_and_checks": ["Plane-wave PAW calculations in VASP 6.6.1 (our patched build) of ordered supercells with the undoped lattice, on r²SCAN's structures (with rVV10 in a layered host), with no spin–orbit coupling. Our own script unfolds their bands onto the host's. None of these functionals has the carriers' dynamical screening, which narrows a real doped crystal's gap, and only the hybrid has part of their exchange. The gap's narrowing by carriers missed our check: for Si in β-Ga₂O₃ and Zn in GaAs, HSE06 gave only about 12% of that inferred from measurements, and the meta-GGAs about 5%. It missed our check on the differences between one host's dopants. The array's shape matters. For 147 dopants in two shapes of cell, scaled to one concentration, r²SCAN's change of gap differed by a median of 0.012 eV (28% of it), and for one in ten by over 0.04 eV, or more than its own size. The edges are the host's own, at 0.56 of the way from Γ to Z and at Γ, and each is the mean of any states that the dopant splits, at one k-point of the cell. Its own states, a split-off one or another valley may lie further into the gap. To that is added the undoped host's change of gap, in r²SCAN, under the strain that would free the doped cell."], "members": [{"member": "1.56% of the O sites (7.7×10²⁰ cm⁻³)", "note": "It takes the site O 8d, beside 3 Zn and 1 Sn.", "r²SCAN": -0.033, "TASK": -0.06, "LAK": -0.025}, {"member": "3.12% of the O sites (1.5×10²¹ cm⁻³)", "note": "It takes the site O 8d, beside 3 Zn and 1 Sn.", "HSE06": -0.209, "r²SCAN": -0.058, "TASK": -0.108, "LAK": -0.042}, {"member": "6.25% of the O sites (3.1×10²¹ cm⁻³)", "note": "It takes the site O 8d, beside 3 Zn and 1 Sn.", "HSE06": -0.416, "r²SCAN": -0.154, "TASK": -0.245, "LAK": -0.129}], "agreement": {"margin": 0.01, "all methods": {"on_each_member's_sign": {"agree": 3, "disagree": 0}, "on_each_pair's_order": {"agree": 3, "disagree": 0}}, "TASK against r²SCAN": {"on_each_member's_sign": {"agree": 3, "disagree": 0}, "on_each_pair's_order": {"agree": 3, "disagree": 0}, "mean_difference": -0.056, "mean_absolute_difference_as_percent_of_the_mean_size": 68.6, "mean_absolute_difference_in_changes_between_members_as_percent_of_their_mean_size": 52.9}, "LAK against r²SCAN": {"on_each_member's_sign": {"agree": 3, "disagree": 0}, "on_each_pair's_order": {"agree": 3, "disagree": 0}, "mean_difference": 0.0163, "mean_absolute_difference_as_percent_of_the_mean_size": 20.0, "mean_absolute_difference_in_changes_between_members_as_percent_of_their_mean_size": 14.0}, "HSE06 against r²SCAN": {"on_each_member's_sign": {"agree": 2, "disagree": 0}, "on_each_pair's_order": {"agree": 1, "disagree": 0}, "mean_difference": -0.207, "mean_absolute_difference_as_percent_of_the_mean_size": 194.8, "mean_absolute_difference_in_changes_between_members_as_percent_of_their_mean_size": 115.6}}}, {"quantity": "the Fermi level's depth into the conduction band, in eV", "methods_and_checks": ["Plane-wave PAW calculations in VASP 6.6.1 (our patched build) of ordered supercells with the undoped lattice, on r²SCAN's structures (with rVV10 in a layered host), with no spin–orbit coupling. Our own script unfolds their bands onto the host's. The rise of the absorption edge, or of the Fermi level over the valence edge, missed our check: for 10 donors in oxides and GaN, HSE06's was always above the measured one, by a median of 0.24 eV, or 82%, and the meta-GGAs' by 0.23 to 0.29 eV. It had the right order in 39 of the 41 pairs of one lab's samples that differ by over 0.05 eV. Between two shapes of cell, for 120 donors and acceptors in r²SCAN, the dopant's effect on the Fermi level differed by a median of 0.006 eV (2% of its depth), and for one in ten by over 0.04 eV (9%). Its effect on the mass differed by under 4% of the mass for nine in ten."], "members": [{"member": "1.56% of the O sites (7.7×10²⁰ cm⁻³)", "note": "It takes the site O 8d, beside 3 Zn and 1 Sn.", "r²SCAN": 0.961, "TASK": 0.882, "LAK": 0.938}, {"member": "3.12% of the O sites (1.5×10²¹ cm⁻³)", "note": "It takes the site O 8d, beside 3 Zn and 1 Sn.", "HSE06": 1.418, "r²SCAN": 1.365, "TASK": 1.27, "LAK": 1.343}, {"member": "6.25% of the O sites (3.1×10²¹ cm⁻³)", "note": "It takes the site O 8d, beside 3 Zn and 1 Sn.", "HSE06": 1.973, "r²SCAN": 1.852, "TASK": 1.737, "LAK": 1.833}], "agreement": {"margin": 0.03, "all methods": {"on_each_member's_sign": {"agree": 3, "disagree": 0}, "on_each_pair's_order": {"agree": 3, "disagree": 0}}, "TASK against r²SCAN": {"on_each_member's_sign": {"agree": 3, "disagree": 0}, "on_each_pair's_order": {"agree": 3, "disagree": 0}, "mean_difference": -0.0963, "mean_absolute_difference_as_percent_of_the_mean_size": 6.9, "mean_absolute_difference_in_changes_between_members_as_percent_of_their_mean_size": 4.0}, "LAK against r²SCAN": {"on_each_member's_sign": {"agree": 3, "disagree": 0}, "on_each_pair's_order": {"agree": 3, "disagree": 0}, "mean_difference": -0.0213, "mean_absolute_difference_as_percent_of_the_mean_size": 1.5, "mean_absolute_difference_in_changes_between_members_as_percent_of_their_mean_size": 0.4}, "HSE06 against r²SCAN": {"on_each_member's_sign": {"agree": 2, "disagree": 0}, "on_each_pair's_order": {"agree": 1, "disagree": 0}, "mean_difference": 0.087, "mean_absolute_difference_as_percent_of_the_mean_size": 5.4, "mean_absolute_difference_in_changes_between_members_as_percent_of_their_mean_size": 14.0}}}, {"quantity": "the electrons' optical mass, in free electron masses", "methods_and_checks": ["Plane-wave PAW calculations in VASP 6.6.1 (our patched build) of ordered supercells with the undoped lattice, on r²SCAN's structures (with rVV10 in a layered host), with no spin–orbit coupling. Our own script unfolds their bands onto the host's. The masses missed our check against measured plasma energies: for 10 pairs of host and dopant, HSE06's median error was 32%, and the meta-GGAs' 19 to 34%. In HSE06, Mo in In₂O₃ got no mass, and counts as a miss. P in Ge was within 1%, Sn in In₂O₃ about 10% too light, C in GaAs 45% too heavy, and Nb in SrTiO₃ 65% too light. Two labs' masses for Al in ZnO themselves differ by a factor of 1.8. Between two shapes of cell, for 120 donors and acceptors in r²SCAN, the dopant's effect on the Fermi level differed by a median of 0.006 eV (2% of its depth), and for one in ten by over 0.04 eV (9%). Its effect on the mass differed by under 4% of the mass for nine in ten."], "members": [{"member": "1.56% of the O sites (7.7×10²⁰ cm⁻³)", "note": "It takes the site O 8d, beside 3 Zn and 1 Sn.", "r²SCAN": 0.401, "TASK": 0.42, "LAK": 0.403}, {"member": "3.12% of the O sites (1.5×10²¹ cm⁻³)", "note": "It takes the site O 8d, beside 3 Zn and 1 Sn.", "HSE06": 0.444, "r²SCAN": 0.475, "TASK": 0.491, "LAK": 0.471}, {"member": "6.25% of the O sites (3.1×10²¹ cm⁻³)", "note": "It takes the site O 8d, beside 3 Zn and 1 Sn.", "HSE06": 0.563, "r²SCAN": 0.615, "TASK": 0.646, "LAK": 0.601}], "agreement": {"margin": 0.05, "all methods": {"on_each_member's_sign": {"agree": 3, "disagree": 0}, "on_each_pair's_order": {"agree": 3, "disagree": 0}}, "TASK against r²SCAN": {"on_each_member's_sign": {"agree": 3, "disagree": 0}, "on_each_pair's_order": {"agree": 3, "disagree": 0}, "mean_difference": 0.022, "mean_absolute_difference_as_percent_of_the_mean_size": 4.4, "mean_absolute_difference_in_changes_between_members_as_percent_of_their_mean_size": 7.0}, "LAK against r²SCAN": {"on_each_member's_sign": {"agree": 3, "disagree": 0}, "on_each_pair's_order": {"agree": 3, "disagree": 0}, "mean_difference": -0.00533, "mean_absolute_difference_as_percent_of_the_mean_size": 1.3, "mean_absolute_difference_in_changes_between_members_as_percent_of_their_mean_size": 7.5}, "HSE06 against r²SCAN": {"on_each_member's_sign": {"agree": 2, "disagree": 0}, "on_each_pair's_order": {"agree": 1, "disagree": 0}, "mean_difference": -0.0415, "mean_absolute_difference_as_percent_of_the_mean_size": 7.6, "mean_absolute_difference_in_changes_between_members_as_percent_of_their_mean_size": 15.0}}}, {"quantity": "the electrons' optical mass over that of the undoped host's rigid bands with as many, less one, in %", "methods_and_checks": ["Plane-wave PAW calculations in VASP 6.6.1 (our patched build) of ordered supercells with the undoped lattice, on r²SCAN's structures (with rVV10 in a layered host), with no spin–orbit coupling. Our own script unfolds their bands onto the host's. Between two shapes of cell, for 120 donors and acceptors in r²SCAN, the dopant's effect on the Fermi level differed by a median of 0.006 eV (2% of its depth), and for one in ten by over 0.04 eV (9%). Its effect on the mass differed by under 4% of the mass for nine in ten."], "members": [{"member": "1.56% of the O sites (7.7×10²⁰ cm⁻³)", "note": "It takes the site O 8d, beside 3 Zn and 1 Sn.", "r²SCAN": 1.0, "TASK": 1.0, "LAK": 1.0}, {"member": "3.12% of the O sites (1.5×10²¹ cm⁻³)", "note": "It takes the site O 8d, beside 3 Zn and 1 Sn.", "HSE06": -1.0, "r²SCAN": 2.0, "TASK": 2.0, "LAK": 2.0}, {"member": "6.25% of the O sites (3.1×10²¹ cm⁻³)", "note": "It takes the site O 8d, beside 3 Zn and 1 Sn.", "HSE06": 1.0, "r²SCAN": 5.0, "TASK": 6.0, "LAK": 6.0}], "agreement": {"margin": 8.0, "all methods": {"on_each_member's_sign": {"agree": 0, "disagree": 0, "too_close_to_tell": 3}, "on_each_pair's_order": {"agree": 0, "disagree": 0, "too_close_to_tell": 3}}, "TASK against r²SCAN": {"on_each_member's_sign": {"agree": 0, "disagree": 0, "too_close_to_tell": 3}, "on_each_pair's_order": {"agree": 0, "disagree": 0, "too_close_to_tell": 3}, "mean_difference": 0.333, "mean_absolute_difference_as_percent_of_the_mean_size": null, "mean_absolute_difference_in_changes_between_members_as_percent_of_their_mean_size": null}, "LAK against r²SCAN": {"on_each_member's_sign": {"agree": 0, "disagree": 0, "too_close_to_tell": 3}, "on_each_pair's_order": {"agree": 0, "disagree": 0, "too_close_to_tell": 3}, "mean_difference": 0.333, "mean_absolute_difference_as_percent_of_the_mean_size": null, "mean_absolute_difference_in_changes_between_members_as_percent_of_their_mean_size": null}, "HSE06 against r²SCAN": {"on_each_member's_sign": {"agree": 0, "disagree": 0, "too_close_to_tell": 2}, "on_each_pair's_order": {"agree": 0, "disagree": 0, "too_close_to_tell": 1}, "mean_difference": -3.5, "mean_absolute_difference_as_percent_of_the_mean_size": null, "mean_absolute_difference_in_changes_between_members_as_percent_of_their_mean_size": null}}}, {"quantity": "the rise of the vertical absorption edge with electrons, at the undoped lattice, in eV", "methods_and_checks": ["Plane-wave PAW calculations in VASP 6.6.1 (our patched build) of ordered supercells with the undoped lattice, on r²SCAN's structures (with rVV10 in a layered host), with no spin–orbit coupling. Our own script unfolds their bands onto the host's. None of these functionals has the carriers' dynamical screening, which narrows a real doped crystal's gap, and only the hybrid has part of their exchange. The rise of the absorption edge, or of the Fermi level over the valence edge, missed our check: for 10 donors in oxides and GaN, HSE06's was always above the measured one, by a median of 0.24 eV, or 82%, and the meta-GGAs' by 0.23 to 0.29 eV. It had the right order in 39 of the 41 pairs of one lab's samples that differ by over 0.05 eV."], "members": [{"member": "1.56% of the O sites (7.7×10²⁰ cm⁻³)", "note": "It takes the site O 8d, beside 3 Zn and 1 Sn.", "r²SCAN": 0.971, "TASK": 0.862, "LAK": 0.957}, {"member": "3.12% of the O sites (1.5×10²¹ cm⁻³)", "note": "It takes the site O 8d, beside 3 Zn and 1 Sn.", "HSE06": 1.308, "r²SCAN": 1.401, "TASK": 1.255, "LAK": 1.396}, {"member": "6.25% of the O sites (3.1×10²¹ cm⁻³)", "note": "It takes the site O 8d, beside 3 Zn and 1 Sn.", "HSE06": 1.754, "r²SCAN": 1.891, "TASK": 1.683, "LAK": 1.9}], "agreement": {"margin": 0.03, "all methods": {"on_each_member's_sign": {"agree": 3, "disagree": 0}, "on_each_pair's_order": {"agree": 3, "disagree": 0}}, "TASK against r²SCAN": {"on_each_member's_sign": {"agree": 3, "disagree": 0}, "on_each_pair's_order": {"agree": 3, "disagree": 0}, "mean_difference": -0.154, "mean_absolute_difference_as_percent_of_the_mean_size": 10.9, "mean_absolute_difference_in_changes_between_members_as_percent_of_their_mean_size": 10.8}, "LAK against r²SCAN": {"on_each_member's_sign": {"agree": 3, "disagree": 0}, "on_each_pair's_order": {"agree": 3, "disagree": 0}, "mean_difference": -0.00333, "mean_absolute_difference_as_percent_of_the_mean_size": 0.7, "mean_absolute_difference_in_changes_between_members_as_percent_of_their_mean_size": 2.5}, "HSE06 against r²SCAN": {"on_each_member's_sign": {"agree": 2, "disagree": 0}, "on_each_pair's_order": {"agree": 1, "disagree": 0}, "mean_difference": -0.115, "mean_absolute_difference_as_percent_of_the_mean_size": 7.0, "mean_absolute_difference_in_changes_between_members_as_percent_of_their_mean_size": 9.0}}}, {"quantity": "the lattice's mean linear strain over the dopants' density, in Å³", "methods_and_checks": ["r²SCAN in VASP 6.6.1 (our patched build): the stress of an ordered supercell, relaxed at the undoped lattice, over the host's stiffness. Against measured lattices, for 17 dopants in Si, Ge, diamond, GaAs, GaSb and two oxides, the median error in the strain over the dopants' density was 0.25 Å³, or 9%, with every sign right, which passed our check. In those oxides, Nb's in SrTiO₃ was 1% too large, and Sn's in In₂O₃ 37% too small. It has no layered host."], "members": [{"member": "1.56% of the O sites (7.7×10²⁰ cm⁻³)", "note": "It takes the site O 8d, beside 3 Zn and 1 Sn.", "r²SCAN": 5.38}, {"member": "3.12% of the O sites (1.5×10²¹ cm⁻³)", "note": "It takes the site O 8d, beside 3 Zn and 1 Sn.", "r²SCAN": 5.39}, {"member": "6.25% of the O sites (3.1×10²¹ cm⁻³)", "note": "It takes the site O 8d, beside 3 Zn and 1 Sn.", "r²SCAN": 5.33}]}]}